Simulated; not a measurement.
{"formula": "W4Cr", "space_group": "I4/m", "property": "relaxed structure and formation energy", "method": {"name": "r²SCAN", "program": "dft", "known_error": "On alloys and other crystals with few anions or none in our tests, it missed measured formation enthalpies by 0.05 eV per atom and volumes by 1.5% on average. Its competing phases and elements may have used any of our builds. Put on one zero, their energies agreed within 0.13 meV per atom in nine of ten, but about one magnetic run in fifty ended in another state."}, "notes": ["A learned potential took the relaxation's first steps, and DFT finished it. No distortion of lower symmetry was looked for, except any that an order of spins or orbitals brings, so the crystal may be unstable against one.", "The values with spin–orbit coupling rest on a further run, with no atom moved. All the others leave it out.", "The hull is built from a list of measured and predicted phases of these elements, in the same method. Most of those were relaxed by a learned potential and then loosely by DFT, which in a few left the potential's cell as it was.", "In our tests the cohesive energies of 22 transition metals missed by 0.4 eV per atom on average, and a compound carries its elements' errors in proportion.", "The states at the Fermi level are averaged over about 0.1 eV.", "The formation energy is relative to bcc W and antiferromagnetic bcc Cr.", "Our list of phases has no other structure of this formula, so none was compared.", "r²SCAN puts the magnetic metals Cr, Fe and Co too low in energy beside many of their compounds, so one that has been made can seem unstable, most of all where that element is among its competing phases. In our tests, the formation energies of CoSb, Co₂P, Zr₂Co, HfCo₂, FeGe, FeSi and Cr₃Si lay about 0.1 to 0.2 eV per atom above measured ones, but those of Pt's alloys with Cr or Fe (CrPt₃, FePt, FePt₃ and Fe₃Pt) lay about as far below."], "structure": {"cell": {"a": 6.957, "c": 3.118}, "sites": [["W", "8h", 0.2045, 0.4013, 0], ["Cr", "2a", 0, 0, 0]], "relaxed_in": "r²SCAN", "before_relaxation": {"source": "a calculated one from the Alexandria database", "space_group": "I4/m", "cell": {"a": 7.003, "c": 3.133}, "sites": [["W", "8h", 0.2042, 0.4012, 0], ["Cr", "2a", 0, 0, 0]]}}, "values": {"formation_energy_eV_per_atom": 0.104, "energy_above_hull_meV_per_atom": 104, "cohesive_energy_eV_per_atom": 6.97, "band_gap_eV": 0.0, "states_at_fermi_level_per_eV_per_atom": 0.46, "unenhanced_sommerfeld_coefficient_mJ_per_K2_per_mol_of_atoms": 1.07, "density_g_per_cm3": 17.33, "volume_Å3_per_atom": 15.09, "magnetic_order": "none", "formation_energy_with_spin_orbit_eV_per_atom": 0.111, "band_gap_with_spin_orbit_eV": 0.0, "states_at_fermi_level_with_spin_orbit_per_eV_per_atom": 0.43, "dimensions_of_bonding": 3, "is_polar": false, "nearest_neighbours_Å": {"W–Cr": 2.67}, "neighbours": {"W": "3 Cr (2 at 2.67 and 1 at 3.13 Å) and 11 W (6 at 2.69 to 2.72 and 5 at 3.07 to 3.16 Å)", "Cr": "12 W (8 at 2.67 and 4 at 3.13 Å) and 2 Cr at 3.12 Å"}, "lowest_mixture_of_other_formulas": [{"formula": "W", "share_of_atoms": 0.8}, {"formula": "Cr", "share_of_atoms": 0.2}], "energy_above_that_mixture_meV_per_atom": 104}, "notes_on_the_results": {"notes": ["The relaxed crystal is itself among the listed phases, one from Alexandria.", "No lower state came from starting with parallel or opposed spins."]}, "run_times": {"relaxation_and_ground_state": ["The learned potential PET-OMat, first guess at the structure, which DFT may not use (5 atoms): 7 s on 4 vCPUs (AMD EPYC).", "r²SCAN single point, 11 runs: from 5 s (5 atoms, 648 k-points, spin-polarised, light settings) to 28 s (10 atoms, 324 k-points, spin-polarised, light settings) on 4 vCPUs, summing to 2.5 min.", "r²SCAN single point, 6 runs (spin-polarised, light settings): from 16 s (10 atoms, 192 k-points) to 80 s (20 atoms, 192 k-points) on 16 vCPUs (Intel Xeon), summing to 3.4 min.", "r²SCAN relaxation (5 atoms, 648 k-points, 6 steps): 18 s on 4 vCPUs (Intel Xeon).", "r²SCAN relaxation, 3 runs: from 12 s (5 atoms, 1,296 k-points, 5 steps) to 18 s (10 atoms, 216 k-points, spin-polarised, 9 steps) on 16 vCPUs, summing to 42 s.", "r²SCAN single point with band energies (5 atoms, 648 k-points, bands at 409 k-points): 27 s on 4 vCPUs (Intel Xeon).", "r²SCAN single point with density of states (5 atoms, 324 k-points, 2,592-point k-mesh for the density of states): 17 s on 4 vCPUs (Intel Xeon).", "r²SCAN+SOC single point with density of states (5 atoms, 324 k-points, 2,592-point k-mesh for the density of states): 16 s on 16 vCPUs (Intel Xeon).", "Together these used 85 vCPU-minutes."]}}